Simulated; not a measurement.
{"formula": "ScHfAs2", "space_group": "I4_1/amd", "property": "electric field gradients and quadrupole couplings", "method": {"name": "r²SCAN", "program": "dft", "known_error": "In our tests on 74 crystals, 83 quadrupole couplings of various elements lay typically 10% from the measured ones, and within 25% four times in five, though small ones can be far off."}, "notes": ["The gradients are for atoms at rest. Vzz is the tensor's principal value of largest size. A coupling is the size of eQVzz/h, for the isotope's tabulated quadrupole moment Q (Stone, IAEA, INDC(NDS)-0833, 2021).", "Spin–orbit coupling is left out, which can move the gradients at and beside Hf. In our tests it moved some heavy elements' by next to nothing, and Bi's in Bi₂Se₃ by over half."], "caution": "Some of these results are doubtful; see the notes after them.", "structure": {"origin_choice": 2, "cell": {"a": 5.418, "c": 10.882}, "sites": [["Sc", "4a", 0, 0.75, 0.125], ["Hf", "4b", 0, 0.25, 0.375], ["As", "8e", 0, 0.25, 0.1252]], "relaxed_in": "r²SCAN", "starting_structure": "a calculated one from the Alexandria database"}, "values": {"sites": {"Sc": {"Vzz_1e21_V_per_m2": 0.63, "asymmetry": 0.0, "isotope": "45Sc", "quadrupole_coupling_size_MHz": 3.35, "highest_NQR_line_MHz": 0.718}, "Hf": {"Vzz_1e21_V_per_m2": -1.11, "asymmetry": 0.0, "isotope": "177Hf", "quadrupole_coupling_size_MHz": 90.8, "highest_NQR_line_MHz": 19.5}, "As": {"Vzz_1e21_V_per_m2": -0.58, "asymmetry": 0.61, "Vzz_axis": "at right angles to c (towards a neighbouring Sc)", "isotope": "75As", "quadrupole_coupling_size_MHz": 4.39, "highest_NQR_line_MHz": 2.33}}}, "ground_state": {"method": "r²SCAN", "program": "dft", "energy_above_hull_meV_per_atom": 14, "magnetic_order": "none"}, "notes_on_the_results": {"notes": ["By Löwdin's projections, As's p orbital along the axis of Vzz holds 1.35 electrons, and the two across it 1.34 each on average. These counts move charge from anions to cations, so they compare only between sites with like neighbours, and to about 0.03 electron. In our tests an imbalance of under 0.2 electron followed the gradient poorly.", "At Sc and Hf, a coarser mesh of k-points may change the gradient by up to a quarter, or by 0.04 × 10²¹ V/m² where it is small."]}, "run_times": {"this_property": ["r²SCAN single point with electric field gradients (8 atoms, 15×15×15 k-mesh): 18 s on 16 vCPUs (AMD EPYC).", "r²SCAN single point with electric field gradients (8 atoms, 1,152 k-points): 22 s on 4 vCPUs (AMD EPYC).", "r²SCAN single point (8 atoms, 600 k-points): 23 s on 4 vCPUs (AMD EPYC).", "Together these used 7.8 vCPU-minutes."]}}